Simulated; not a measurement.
{"formula": "Sc4FeCo", "space_group": "P4/mmm", "property": "electric field gradients and quadrupole couplings", "method": {"name": "r²SCAN", "program": "dft", "known_error": "In our tests on 74 crystals, none a known magnet or with a U, 83 quadrupole couplings lay typically 10% from the measured ones, but small ones can be far off, and in four salts with nearly degenerate d orbitals Fe's Mössbauer splittings were mostly 1.6 to 3 times too large."}, "notes": ["The gradients are for atoms at rest. Vzz is the tensor's principal value of largest size. A coupling is the size of eQVzz/h, for the isotope's tabulated quadrupole moment Q (Stone, IAEA, INDC(NDS)-0833, 2021). A site's number counts its element's sites in the structure's order.", "The gradients are those of the magnetic state, whose order, uneven filling of the orbitals or slight distortion can give a site a gradient or an asymmetry that the structure's symmetry forbids. Where it makes a site's atoms differ, the largest is given. An NQR line leaves out the hyperfine field of that order, which would split it.", "The remaining notes are on the crystal's structure and ground state.", "r²SCAN puts the magnetic metals Cr, Fe and Co too low in energy beside many of their compounds, so one that has been made can seem unstable, most of all where that element is among its competing phases.", "r²SCAN can give a metal moments that are too large, or that the real one lacks, and can choose the wrong order."], "caution": "Some of these results are doubtful; see the notes after them.", "structure": {"cell": {"a": 3.194, "c": 11.423}, "sites": [["Sc", "2g", 0, 0, 0.3677], ["Sc", "2h", 0.5, 0.5, 0.1347], ["Fe", "1a", 0, 0, 0], ["Co", "1d", 0.5, 0.5, 0.5]], "relaxed_in": "r²SCAN", "starting_structure": "a calculated one from the Alexandria database"}, "values": {"sites": {"Sc1": {"Vzz_1e21_V_per_m2": 0.1, "asymmetry": 0.0, "Vzz_axis": "along c (towards a neighbouring Sc)", "isotope": "45Sc", "quadrupole_coupling_size_MHz": 0.558, "highest_NQR_line_MHz": 0.12}, "Sc2": {"Vzz_1e21_V_per_m2": 0.26, "asymmetry": 0.0, "Vzz_axis": "along c", "isotope": "45Sc", "quadrupole_coupling_size_MHz": 1.39, "highest_NQR_line_MHz": 0.299}, "Fe": {"Vzz_1e21_V_per_m2": 1.95, "asymmetry": 0.0}, "Co": {"Vzz_1e21_V_per_m2": 0.41, "asymmetry": 0.0, "isotope": "59Co", "quadrupole_coupling_size_MHz": 4.19, "highest_NQR_line_MHz": 0.898}}}, "ground_state": {"method": "r²SCAN", "program": "dft", "energy_above_hull_meV_per_atom": 45, "magnetic_order": "ferromagnetic"}, "notes_on_the_results": {"notes": ["At Sc1, a coarser mesh of k-points changes the gradient by 6%.", "At Fe and Co, a coarser mesh of k-points may change the gradient by up to a quarter, or by 0.04 × 10²¹ V/m² where it is small."]}, "run_times": {"this_property": ["r²SCAN single point with electric field gradients, 2 runs (6 atoms, spin-polarised): 33 s (1,568 k-points) and 65 s (3,240 k-points) on 16 vCPUs (AMD EPYC)."]}}